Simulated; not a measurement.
{"formula": "La3Mg2Au3In", "space_group": "Amm2", "property": "electric field gradients and quadrupole couplings", "method": {"name": "r²SCAN", "program": "dft", "known_error": "These runs use's own PAW data, which differ from the ground state's."}, "notes": ["The gradients are for atoms at rest. Vzz is the tensor's principal value of largest size. A coupling is the size of eQVzz/h, for the isotope's tabulated quadrupole moment Q (Stone, IAEA, INDC(NDS)-0833, 2021). A site's number counts its element's sites in the structure's order.", "Spin–orbit coupling is left out, which can move the gradients at and beside Au and In. In our tests it moved some heavy elements' by next to nothing, and Bi's in Bi₂Se₃ by over half."], "caution": "Some of these results are doubtful; see the notes after them.", "values": {"sites": {"La1": {"Vzz_1e21_V_per_m2": 3.46, "asymmetry": 0.03, "isotope": "139La", "quadrupole_coupling_size_MHz": 17.2, "highest_NQR_line_MHz": 3.69}, "La2": {"Vzz_1e21_V_per_m2": -3.37, "asymmetry": 0.36, "isotope": "139La", "quadrupole_coupling_size_MHz": 16.8, "highest_NQR_line_MHz": 3.55}, "Mg": {"Vzz_1e21_V_per_m2": 0.43, "asymmetry": 0.58, "isotope": "25Mg", "quadrupole_coupling_size_MHz": 2.07, "highest_NQR_line_MHz": 0.588}, "Au1": {"Vzz_1e21_V_per_m2": 5.65, "asymmetry": 0.71, "Vzz_axis": "along a", "isotope": "197Au", "quadrupole_coupling_size_MHz": 74.7, "highest_NQR_line_MHz": 40.4}, "Au2": {"Vzz_1e21_V_per_m2": 32.8, "asymmetry": 0.19, "Vzz_axis": "along a", "isotope": "197Au", "quadrupole_coupling_size_MHz": 434, "highest_NQR_line_MHz": 219}, "In": {"Vzz_1e21_V_per_m2": -6.16, "asymmetry": 0.19, "isotope": "115In", "quadrupole_coupling_size_MHz": 115, "highest_NQR_line_MHz": 19.1}}}, "structure": {"cell": {"a": 4.214, "b": 13.612, "c": 7.96}, "sites": [["La", "2a", 0, 0, 0], ["La", "4d", 0, 0.2052, 0.371], ["Mg", "4e", 0.5, 0.1189, 0.698], ["Au", "2a", 0, 0, 0.5971], ["Au", "4e", 0.5, 0.17, 0.0724], ["In", "2b", 0.5, 0, 0.3397]], "relaxed_in": "r²SCAN", "starting_structure": "a calculated one, made by putting other elements into a structure from the Materials Project or the Crystallography Open Database and relaxing it with the learned potential PET-OMat"}, "ground_state": {"method": "r²SCAN", "program": "dft", "energy_above_hull_meV_per_atom": 0, "magnetic_order": "none"}, "notes_on_the_results": {"notes": ["By Löwdin's projections in the DFT code, Au1's d orbitals hold 9.68 electrons, and dxy + dx²−y² − (dxz + dyz)/2 − dz² is −0.02, with z along the axis of Vzz; Au2's d orbitals hold 9.58 electrons, and dxy + dx²−y² − (dxz + dyz)/2 − dz² is +0.02, with z along the axis of Vzz. These counts move charge from anions to cations, so they compare only between sites with like neighbours, and to about 0.03 electron. A positive imbalance makes Vzz more positive, but uneven p orbitals, which aren't counted, often outweigh it.", "The gradient at Au1 and Au2 is less sure than the known error says. Those of linear gold(I) were 11 to 38% too small, and those of square-planar gold(III) up to 1.9 mm/s off, most of all where the measured one is near zero.", "At La1, La2, Mg and In, a coarser mesh of k-points may change the gradient by up to a quarter, or by 0.04 × 10²¹ V/m² where it is small."]}, "run_times": {"this_property": ["r²SCAN single point with electric field gradients (9 atoms, 1,792 k-points): 99 s on 16 vCPUs (Intel Xeon).", "r²SCAN single point with electric field gradients on a coarser k-mesh as a check (9 atoms, 832 k-points): 64 s on 4 vCPUs (Intel Xeon).", "r²SCAN single point (9 atoms, 384 k-points): 72 s on 4 vCPUs (AMD EPYC).", "Together these used 35 vCPU-minutes."]}}